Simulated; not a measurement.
{"formula": "InO2H", "space_group": "Pnnm", "property": "electric field gradients and quadrupole couplings", "method": {"name": "r²SCAN", "program": "dft", "known_error": "In our tests on 74 crystals, 83 quadrupole couplings of various elements lay typically 10% from the measured ones, and within 25% four times in five, though small ones can be far off."}, "notes": ["The gradients are for atoms at rest. Vzz is the tensor's principal value of largest size. A coupling is the size of eQVzz/h, for the isotope's tabulated quadrupole moment Q (Stone, IAEA, INDC(NDS)-0833, 2021).", "Spin–orbit coupling is left out, which can move the gradients at and beside In. In our tests it moved some heavy elements' by next to nothing, and Bi's in Bi₂Se₃ by over half.", "Our tests had no ²H. Where water or a CH₃, NH₃ or NH₄ group turns, a measured coupling is an average, and can be far smaller.", "The remaining notes are on the crystal's structure and ground state.", "A measured crystal that otherwise matches it is reported with a distortion to a lower symmetry, which the calculated one lacks.", "A real form can lie above another if it is made at high pressure or temperature. DFT can also misrank two forms, as r²SCAN puts rutile above anatase, and hcp Co above bcc.", "The gap in r²SCAN is typically 20 to 30% too narrow, by our tests."], "structure": {"cell": {"a": 4.519, "b": 5.272, "c": 3.286}, "sites": [["In", "2a", 0, 0, 0], ["O", "4g", 0.2203, 0.3692, 0], ["H", "2c", 0, 0.5, 0]], "relaxed_in": "r²SCAN", "starting_structure": "a calculated one from the Materials Project"}, "values": {"sites": {"In": {"Vzz_1e21_V_per_m2": -3.35, "asymmetry": 0.77, "Vzz_axis": "along c", "isotope": "115In", "quadrupole_coupling_size_MHz": 62.6, "highest_NQR_line_MHz": 9.91}, "O": {"Vzz_1e21_V_per_m2": 1.34, "asymmetry": 0.18, "isotope": "17O", "quadrupole_coupling_size_MHz": 0.828, "highest_NQR_line_MHz": 0.247}, "H": {"Vzz_1e21_V_per_m2": 0.23, "asymmetry": 0.57, "isotope": "2H", "quadrupole_coupling_size_MHz": 0.016, "highest_NQR_line_MHz": 0.014}}}, "ground_state": {"method": "r²SCAN", "program": "dft", "energy_above_hull_meV_per_atom": 17, "magnetic_order": "none"}, "notes_on_the_results": {"notes": ["By Löwdin's projections, In's p orbital along the axis of Vzz holds 0.39 electrons, and the two across it 0.37 each on average. These counts move charge from anions to cations, so they compare only between sites with like neighbours, and to about 0.03 electron. In our tests an imbalance of under 0.2 electron followed the gradient poorly.", "The remaining notes are on the crystal's structure and ground state.", "The crystal lies 17 meV per atom above another structure of this formula, a measured one (COD 1527723) in space group Pmn2_1."]}, "run_times": {"this_property": ["r²SCAN single point with electric field gradients (8 atoms, 480 k-points): 6 s on 4 vCPUs (AMD EPYC).", "r²SCAN single point (8 atoms, 480 k-points): 9 s on 4 vCPUs (AMD EPYC).", "Together these used 60 vCPU-seconds."]}}